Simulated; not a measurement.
{"formula": "RbCu2ThCl8", "space_group": "P-1", "property": "refractive index and optical absorption", "method": {"name": "r²SCAN+rVV10 by independent particles, moved to HSE06's gap, without excitons, local fields, phonons or spin–orbit coupling", "program": "dft", "known_error": "We have no test on magnets, and in our tests on 54 other crystals with direct gaps over 1.2 eV, it missed the refractive index measured below the gap by 3% on average."}, "notes": ["The onsets share the error of HSE06's gap. In our tests on 44 magnetic insulators of 3d metals, HSE06 missed the measured gap, mostly an edge of absorption, by 0.7 eV on average, and was usually too wide.", "The remaining notes are on the crystal's structure and ground state.", "r²SCAN binds monovalent Cu in halides too weakly against divalent Cu and the metal, by 0.3 to 0.5 eV for each Cu atom in our tests against measurement. So it makes the real CuCl, CuBr and CuI unstable, and halides with less Cu too stable.", "Without a U, the gap in r²SCAN+rVV10 of a compound with moments on an open d shell can be several times too narrow.", "r²SCAN+rVV10 can choose the wrong magnetic order, or give one to a crystal that really has none."], "caution": "Some of these results are doubtful; see the notes after them.", "values": {"refractive_index_at_long_wavelengths": 2.06, "electronic_permittivity": 4.23, "refractive_index_at_589_nm": 1.8, "refractive_index_at_589_nm_by_polarisation": {"at 16° from c": 1.75, "at 36° from b": 1.78, "at 40° from a": 1.87}, "birefringence_at_long_wavelengths": 0.633, "birefringence_at_589_nm": 0.121, "abbe_number": null, "onset_of_direct_absorption_at_1_per_μm_eV": 0.89, "onset_above_band_gap_eV": 0.0, "onset_of_direct_absorption_at_10_per_μm_eV": 0.91, "direct_absorption_at_589_nm_per_μm": 1.0, "efficiency_of_an_ideal_solar_cell_0.5_μm_thick_by_direct_absorption_percent": 13.5}, "structure": {"cell": {"a": 6.946, "b": 6.554, "c": 8.91, "alpha": 59.97, "beta": 83.19, "gamma": 70.99}, "sites": [["Rb", "1a", 0, 0, 0], ["Cu", "2i", 0.4456, 0.08, 0.1402], ["Th", "1b", 0, 0, 0.5], ["Cl", "2i", 0.1989, 0.6648, 0.4094], ["Cl", "2i", 0.1563, 0.3117, 0.2079], ["Cl", "2i", 0.3701, 0.2751, 0.8508], ["Cl", "2i", 0.3195, 0.8869, 0.7049]], "relaxed_in": "r²SCAN+rVV10", "starting_structure": "a calculated one from the Alexandria database"}, "ground_state": {"method": "r²SCAN+rVV10", "program": "dft", "energy_above_hull_meV_per_atom": 100, "magnetic_order": "antiferromagnetic"}, "notes_on_the_results": {"notes": ["Every transition is moved up by 0.54 eV, which makes the least direct gap 0.89 eV, as in HSE06. That is also its band gap, to within 0.02 eV.", "The transition across r²SCAN+rVV10's least direct gap is weak: its Kane energy 2|p|²/m is 0.07 eV, as a mean over polarisations. No transition at that point up to 3.0 eV higher has a mean Kane energy of 1 eV. But absorption is strong just above that gap, so the transition across the least direct gap doesn't describe the edge.", "Some polarisation reaches 1 per μm at 0.89 eV, and each has done so by 1.78 eV. But they don't all reach it at once until 3.07 eV.", "Up to 8 eV, the mean ε₂, smoothed by 0.1 eV, has 5 peaks, of which the lowest in energy and the most prominent are 4.6 at 0.9 eV, 0.44 at 1.6 eV, 1.4 at 5.1 eV and 3.1 at 7.0 eV.", "Light of 589 nm lies above the direct gap, so the index there is the real part of a complex one, which we haven't tested and which can change fast with the wavelength. The mean index rises by 0.0792 from 656 to 486 nm, for an Abbe number of 10.1, which doesn't count, since the crystal absorbs at or near those wavelengths.", "Sunlight (AM1.5G) offers 52.1 mA/cm² above the band gap of 0.88 eV, of which a film 500 nm thick on a mirror, with no reflection at its front, absorbs 25.2. With only the radiative loss of a perfect absorber with that gap, a film's efficiency would be 13.5%. That is as uncertain as the absorption near the edge.", "The shift exceeds the gap that it corrects, so the strength of the absorption near the edge is uncertain. Where that absorption is strong, the index is uncertain too, even at long wavelengths. In a magnet one shift for all transitions is crude, and those within an ion's own shell, which colour many such crystals, are missing.", "The remaining notes are on the crystal's structure and ground state.", "The crystal's relaxation moved far from the starting structure.", "The crystal's strongest bonds, judged by their lengths, formed layers before its relaxation, and now form a three-dimensional network."]}, "run_times": {"this_property": ["HSE06 single point with band energies, 2 runs (24 atoms, 12 k-points, bands at 8 k-points, spin-polarised): 70 s to 1.8 min each on 32 vCPUs (Intel Xeon).", "PBEsol+U single point, 2 runs (24 atoms, 6 k-points, spin-polarised): 10 to 11 s each on 4 vCPUs (Intel Xeon).", "PBEsol+U search for the lowest filling of the orbitals (24 atoms, 6 k-points, spin-polarised, light settings): 12 s on 4 vCPUs (Intel Xeon).", "r²SCAN+rVV10 single point with independent-particle optics (24 atoms, 72 k-points, 36-point k-mesh for the optics, 257 bands, k·p interpolation between the k-points, spin-polarised): 2.7 min on 16 vCPUs (Intel Xeon).", "r²SCAN+rVV10 single point with independent-particle optics (24 atoms, 72 k-points, 1 k-point for the optics, 55 empty bands, spin-polarised): 3.2 min on 16 vCPUs (Intel Xeon).", "Together these used 3.2 vCPU-hours."]}}